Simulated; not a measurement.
{"material": "amorphous La₅₀Ta₁₉Hf₁₇Bi₁₄ oxide", "nominal_atomic_percent": {"Bi": 5.05, "Hf": 6.13, "La": 18.02, "O": 63.96, "Ta": 6.85}, "how_its_cells_were_made": "The learned potential PET-MAD-S 1.6 cooled 6 melts of about 100 atoms (starting temperature 3600 to 4300 K) at 79 to 95 K/ps, with its pressure corrected to DFT's, to 45% of their starting temperature, and then to 300 K in a few ps. VASP, in r²SCAN+rVV10 without spin, then relaxed each glass's atoms and volume at 0 K. Springs kept the hot anions from pairing. So fast a quench leaves more disorder than a real glass has, and the composition may really crystallise or unmix.", "cell": "Number 5 of 6. One cell's values scatter about the glass's.", "atoms_in_the_cell": {"Bi": 5, "Hf": 6, "La": 18, "O": 64, "Ta": 7}, "structure": {"method": "A learned potential's quench, last relaxed in r²SCAN+rVV10 by our DFT code.", "cubic_cell_side_angstrom": 11.553, "positions_angstrom": {"Bi": [[1.27, 10.05, 2.14], [6.1, 1.9, 1.96], [9.83, 2.97, 0.86], [1.43, 1.19, 4.59], [9.63, 11.23, 11.23]], "Hf": [[7.23, 9.07, 2.28], [4.6, 8.97, 7.8], [2.49, 4.45, 3.62], [11.2, 8.34, 10.86], [5.46, 5.99, 9.43], [4.64, 5.3, 0.99]], "La": [[4.27, 6.03, 6.04], [7.23, 9.28, 9.7], [7.96, 6.35, 7.19], [6.84, 2.92, 6.49], [9.7, 11.21, 3.48], [1.29, 10.84, 9.42], [7.11, 5.36, 3.48], [7.6, 10.71, 6.15], [2.43, 3.3, 8.36], [2.15, 6.83, 9.13], [10.11, 1.41, 7.41], [7.11, 2.85, 9.97], [4.13, 8.91, 0.17], [11.43, 4.93, 6.0], [10.55, 7.19, 3.43], [1.99, 2.14, 0.88], [8.09, 6.47, 0.2], [1.17, 5.7, 0.76]], "O": [[7.72, 9.99, 4.05], [5.07, 9.26, 2.4], [9.59, 4.82, 4.13], [7.57, 2.02, 0.55], [6.58, 4.52, 8.43], [2.99, 1.49, 6.76], [2.89, 8.05, 7.23], [3.92, 10.27, 6.27], [11.11, 7.45, 1.09], [8.83, 1.09, 5.29], [8.5, 10.48, 1.6], [9.54, 3.92, 10.17], [5.75, 0.86, 6.04], [6.04, 10.39, 7.86], [6.78, 8.57, 0.31], [10.04, 5.57, 7.95], [11.35, 8.69, 8.62], [4.94, 1.57, 8.79], [3.91, 5.25, 8.27], [2.58, 2.42, 3.35], [5.63, 10.92, 10.77], [7.33, 6.93, 9.54], [9.36, 9.16, 10.65], [5.74, 3.9, 2.03], [1.29, 10.54, 7.0], [11.28, 2.61, 5.04], [6.42, 5.1, 5.73], [5.86, 6.63, 1.8], [10.71, 0.19, 9.36], [1.23, 4.29, 10.25], [5.99, 7.45, 4.3], [3.03, 11.09, 0.04], [4.15, 5.55, 3.64], [0.73, 0.52, 2.48], [0.91, 5.61, 3.36], [1.68, 8.57, 10.72], [2.37, 4.39, 5.6], [9.1, 3.49, 6.35], [4.75, 8.13, 9.61], [1.05, 5.4, 7.89], [6.13, 4.97, 11.08], [4.65, 1.93, 0.19], [5.72, 7.4, 7.35], [2.39, 1.49, 10.02], [9.69, 1.95, 2.81], [10.13, 10.43, 6.11], [11.29, 6.39, 10.27], [3.81, 6.06, 10.83], [8.89, 4.71, 1.42], [3.3, 7.14, 1.67], [8.39, 7.46, 2.47], [0.54, 8.22, 5.75], [9.78, 7.29, 5.81], [7.98, 1.57, 8.23], [7.44, 3.03, 4.06], [3.23, 8.02, 4.59], [11.14, 9.43, 3.16], [3.65, 10.8, 8.84], [11.5, 10.38, 0.17], [11.54, 3.14, 8.09], [0.29, 3.6, 1.29], [2.93, 4.27, 1.48], [8.64, 8.82, 7.6], [2.0, 10.43, 4.24]], "Ta": [[4.47, 7.62, 3.23], [2.08, 9.35, 5.81], [4.4, 0.39, 7.24], [10.47, 8.77, 6.91], [4.23, 0.55, 10.46], [9.33, 2.94, 4.43], [11.04, 4.66, 9.26]]}}, "density": {"method": "The volume that VASP's r²SCAN+rVV10 gave after the learned potential's quench.", "known_error": "It was 4% from the measured density (root mean square) in 45 oxide glasses and dense films.", "g_per_cm3": 7.44}, "thermal_conductivity": {"method": "Calculated by the harmonic theory of Allen and Feldman, in r²SCAN+rVV10 without spin, by our plane-wave PAW DFT code. That relaxed the cell's atoms again at its volume, to 0.003 eV/Å, and found its force constants by perturbation theory, at 500 eV and Γ. They were interpolated to 4×4×4 wavevectors, with the long-ranged forces of the Born charges. A mode's diffusivity sums its couplings to the others by the heat flux, and we gave that sum's delta function a Gaussian's standard deviation of 0.89 meV, which is four spacings of the lower half of the modes. The modes have Bose–Einstein statistics, and the structure is frozen at every temperature. Anharmonicity, the long free paths of sound waves, any electrons' heat and a film's interfaces are left out.", "known_error": "It usually reads low, and it failed its check on films. For about 55 bulk oxide glasses at room temperature, it gave a median 0.8 of the measured value, and 0.65 to 1.1 for eight in ten. About a quarter of those were measured as diffusivities, which we multiplied by our own heat capacities. For 19 oxide and nitride films the median was 0.8 too, but that range was 0.5 to 1.6, and it predicted the changes between one laboratory's films no better than assuming none. In–Zn and In–Ga–Zn oxides read 0.45 to 0.75, and no oxide of Hf or Zr could be checked. Other temperatures are nearly unchecked, and the cold values can be much lower still, as Si₃N₄'s was at 100 K.", "at_300_k_w_per_m_k": 0.681, "along_x_y_and_z_at_300_k_w_per_m_k": [0.651, 0.634, 0.758], "by_temperature_w_per_m_k": {"100 K": 0.369, "150 K": 0.491, "200 K": 0.578, "250 K": 0.639, "300 K": 0.681, "400 K": 0.733, "500 K": 0.761, "600 K": 0.777}}, "dielectric_response": {"method": "Perturbation theory in r²SCAN+rVV10 by our DFT code, on a shifted 2×2×2 mesh, with the ions' part from the harmonic modes at Γ. One soft mode can dominate that part in a cell.", "known_error": "These weren't themselves checked against measurements. In 356 oxide cells both constants were a median 2% above those of a method in VASP, whose static constant erred by about 25% against measured oxides. That one was 1.6 to 1.8 times too high for five of nine films with much La or Zr, and only 0.4 to 0.6 of the four highest measured constants, those of Nb₂O₅, SrTa₂O₆, LaLuO₃ and a bismuth borate.", "electronic_dielectric_constant": 4.4, "static_dielectric_constant": 25.3, "mean_born_charges_e": {"Bi": 3.78, "Hf": 4.77, "La": 4.23, "O": -2.56, "Ta": 5.73}}, "run_times": ["r²SCAN+rVV10 relaxation, perturbation theory with a field and Allen–Feldman sums in our DFT code (100 atoms): 869 s on 16 vCPUs (AMD EPYC)."]}